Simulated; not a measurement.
{"what": "Modifying a surface, as before an etch: O replaced by 2 F, on bare tetragonal SrTiO₃(001), TiO₂-ended", "coverage": "12 exchanges in the cell, which is 9.9 per nm², or 3 for each (1×1) cell of the unreconstructed face (a tetragonal cell, with twice the cubic one's area)", "series": "The coverage changes, through 1, 3, 6, 9 and 12 in the cell.", "method": "Plane-wave PAW DFT in our DFT code, with a smooth cutoff centred on 570 eV, a Γ-centred 2×2 mesh, a dipole correction, and Gaussian smearing of 0.02 eV, extrapolated to zero. Slabs and gases were relaxed in r²SCAN+rVV10. RPBE, rev-vdW-DF2 and HSE06 are single points on the r²SCAN+rVV10 structures and lattice, and of those only rev-vdW-DF2 has dispersion. The cell keeps the untreated lattice, so a modified layer can be strained. Energies have no zero-point, thermal or spin–orbit terms, and none is a barrier. Each slab's energy had a search for lower electronic states, spin-polarised ones included (a lighter one in HSE06). Each gas is the lowest of a few shapes, in each functional's own lowest spin, which needn't be the measured ground state.", "starting_surface": "Sr₁₆Ti₂₄O₆₄, over 121.1 Å². The slab was cut from the bulk crystal, with 5 planes, of which the lowest 2 are held. Its back is bare and relaxed. This slab is the plain cut of the crystal's low-temperature form, and leaves out any reconstruction of the real face.", "search": "Basin hopping with short anneals, on the learned potentials PET-MAD-XS and PET-MAD-S (1.6), which have no spin, tried 33,394 structures, with the added atoms on the surface, in its bonds and beneath it. From the lowest, 400 more were tried on another learned potential. The surface's own atoms could move, but none was added or lost beyond the exchange, which fixes only the net composition. A structure didn't count if a molecule had come off, if two like added atoms had bonded, if one lay among the held atoms, or if it stood over 6 Å above the starting top. DFT calculated 20 of them and relaxed 18, with PET-MAD-S choosing the optimiser's steps. The lowest in this cell needn't be the real surface's form, nor one that it can reach.", "known_errors": "This surface's values haven't been checked against measurements. On elemental metals, r²SCAN+rVV10 overbound 14 measured adatoms by a mean 12% of their bonds (0.41 eV), and RPBE erred by 5%. Against nine measured enthalpies of reactions among main-group gases, the bare electronic energies were off by a mean 2% (0.16 eV) in r²SCAN+rVV10, 8% in RPBE, 5% in rev-vdW-DF2 and 2% in HSE06. Against four of tungsten's fluorides, which also lack spin–orbit coupling, r²SCAN+rVV10 overbound by a mean 7% (0.9 eV). Removal energies haven't been checked against measurements, and aren't etch rates. They can jump by several eV between coverages, with how well the hole heals. Of about 1,600 whose remaining atoms another calculation also reached, a fifth were over 10% lower with the rest in its lowest known form. RPBE's removal energies can be far below the others'. In one test each on Si, TiN and HfO₂, relaxing the slabs in RPBE at its own volume raised them by 1, 5 and 19% (up to 0.65 eV), which closed under a fifth of that difference. A second search, twice as hard and from another seed, ended over 0.05 eV a cell above or below the first in 3 of 78 plain overlayers, and in 33 of 76 rebuilt layers. Those 33 differed by a median 3% of the mean reaction energy (0.04 eV), and four by over 10%. On the same structures and one k-point, VASP differed from our DFT code by a mean 0.7% in both 173 reaction energies (0.01 eV) and 100 removal energies (0.03 eV). Lower structures can still have been missed. A rebuilt layer's shift of levels depends on the structure that its search ended in, which all the methods share. In 76 such layers a second search moved it by a mean 22% (0.24 eV) in r²SCAN+rVV10, and by up to 2 eV, with a change of sign. It moved 78 plain overlayers' shifts by a mean 4%, and seven of those by 0.05 to 0.5 eV.", "doubts": ["Some of these results are doubtful; see the notes after them."], "lowest_structure_in_r²SCAN+rVV10": "Back bonds broken in the cell, besides those of the atoms that were exchanged: 35. Added atoms that lie beneath a neighbour: 10. Atoms other than H, N, O, S and halogens that lie over 1.2 Å from the starting places that they best match: 4 Sr (up to 5.2 Å; 4 lifted by over 1.5 Å, and at most 4.1) and 8 Ti (up to 2.9 Å). With so many moved, another matching of the atoms could give far fewer broken and new bonds. New bonds among the surface's own atoms: 14 Ti–O.", "reaction_energies_eV (negative is downhill)": [{"reaction": "O(surface) + 2 HF(g) → 2 F(surface) + H₂O(g)", "mean_from_the_starting_surface": {"r²SCAN+rVV10": -2.13, "RPBE": -1.99, "rev-vdW-DF2": -1.95, "HSE06": -2.07}, "methods_on_its_sign": "they agree", "mean_from_9_to_12_in_the_cell": {"r²SCAN+rVV10": -1.89, "RPBE": -2.23, "rev-vdW-DF2": -1.9, "HSE06": -1.95}}, {"reaction": "O(surface) + F₂(g) → 2 F(surface) + 1/2 O₂(g)", "mean_from_the_starting_surface": {"r²SCAN+rVV10": -5.27, "RPBE": -5.02, "rev-vdW-DF2": -4.95, "HSE06": -5.27}, "methods_on_its_sign": "they agree"}], "taking_off_an_atom": {"about": "The energy to take one atom of the surface into the gas, alone or with ligands from within 5 Å. PET-MAD-S ranked up to 12 unlike atoms that have enough within that reach, mostly with only their own and the nearest others, and DFT relaxed what the easiest of those left behind. That had no further search, so each value is an upper bound on its reaction's energy in this cell. A lone atom was taken from a modified site. Bonds and moves are net changes, since a like atom can drop into the hole. Only these products were tried.", "from_this_surface": [{"leaves_as": "SrF₂(g)", "its_unpaired_electrons_in_r²SCAN+rVV10": 0, "energy_eV": {"r²SCAN+rVV10": 4.63, "RPBE": 3.74, "rev-vdW-DF2": 4.34, "HSE06": 4.15}, "methods_on_the_sign": "they agree", "bonds_cut": {"Sr–F": 5}, "net_bonds_gained_by_the_rest": {"Sr–O": 1, "Sr–F": 1}, "its_ligands": "It had 2 of its 2 ligands already.", "atoms_tried": 5, "largest_move_of_the_rest_Å": 0.66}, {"leaves_as": "TiF₄(g)", "its_unpaired_electrons_in_r²SCAN+rVV10": 0, "energy_eV": {"r²SCAN+rVV10": 3.7, "RPBE": 1.77, "rev-vdW-DF2": 3.11, "HSE06": 2.79}, "methods_on_the_sign": "they agree", "bonds_cut": {"Ti–O": 3, "Sr–F": 5, "Ti–F": 1}, "net_bonds_gained_by_the_rest": {"Sr–O": 1}, "its_ligands": "It had 3 of its 4 ligands, and took 1 from other atoms.", "atoms_tried": 4, "largest_move_of_the_rest_Å": 0.88}]}, "the_modified_layer": {"about": "All in r²SCAN+rVV10, as means over each group. For the surface's own atoms, two numbers are the values before and after the modification. Bonds are judged by distance. A back bond joins two of the starting surface's atoms, other than H and terminal groups, and counts as broken once it's 25% longer or another atom has gone into it. ICOHP (more negative for a stronger covalent bond, and not a bond energy) and the bond order ICOBI come from our DFT code's own, still provisional projection, and compare only between bonds of the same elements. Bader's charges are left out where their basins are in doubt. Löwdin's depend on the projection, and show only trends.", "added_atoms": [{"atoms": "5 F, bonded to 2 Sr and 1 Ti, with at least one of those over 0.6 Å above it", "height_over_those_Å": -0.06, "Bader_charge_e": -0.76, "Löwdin_charge_e": -0.58, "F–Ti": {"length_Å": 1.912, "range_Å": [1.87, 1.94], "ICOHP_eV": -4.04, "ICOBI": 0.52}, "F–Sr": {"length_Å": 2.569, "range_Å": [2.46, 2.64], "ICOHP_eV": -0.61, "ICOBI": 0.06}}, {"atoms": "4 F, bonded to 3 Sr, with at least one of those over 0.6 Å above it", "height_over_those_Å": 0.2, "Bader_charge_e": -0.83, "Löwdin_charge_e": -0.8, "F–Sr": {"length_Å": 2.369, "range_Å": [2.32, 2.44], "ICOHP_eV": -1.04, "ICOBI": 0.11}}, {"atoms": "4 F, bonded to 1 Sr and 1 Ti", "height_over_those_Å": 0.9, "Bader_charge_e": -0.7, "Löwdin_charge_e": -0.5, "F–Sr": {"length_Å": 2.584, "range_Å": [2.51, 2.65], "ICOHP_eV": -0.66, "ICOBI": 0.06}, "F–Ti": {"length_Å": 1.841, "ICOHP_eV": -4.98, "ICOBI": 0.7}}, {"atoms": "4 F, bonded to 2 Sr", "height_over_those_Å": 0.81, "Bader_charge_e": -0.85, "Löwdin_charge_e": -0.82, "F–Sr": {"length_Å": 2.318, "ICOHP_eV": -1.26, "ICOBI": 0.14}}, {"atoms": "2 F, bonded to 2 Ti", "height_over_those_Å": 0.88, "Bader_charge_e": -0.78, "Löwdin_charge_e": -0.56, "F–Ti": {"length_Å": 2.087, "range_Å": [1.98, 2.21], "ICOHP_eV": -2.62, "ICOBI": 0.29}}, {"atoms": "2 F, bonded to 2 Sr and 2 Ti", "height_over_those_Å": 0.84, "Bader_charge_e": -0.82, "Löwdin_charge_e": -0.62, "F–Sr": {"length_Å": 2.704, "range_Å": [2.62, 2.77], "ICOHP_eV": -0.47, "ICOBI": 0.04}, "F–Ti": {"length_Å": 2.14, "ICOHP_eV": -2.21, "ICOBI": 0.23}}, {"atoms": "2 F, bonded to 1 Ti", "height_over_those_Å": 1.83, "Bader_charge_e": -0.74, "Löwdin_charge_e": -0.56, "F–Ti": {"length_Å": 1.895, "ICOHP_eV": -4.38, "ICOBI": 0.58}}, {"atoms": "1 F, bonded to 1 Sr and 1 Ti, with at least one of those over 0.6 Å above it", "height_over_those_Å": -0.72, "Bader_charge_e": -0.78, "Löwdin_charge_e": -0.59, "F–Sr": {"length_Å": 2.63, "ICOHP_eV": -0.48, "ICOBI": 0.04}, "F–Ti": {"length_Å": 1.935, "ICOHP_eV": -3.85, "ICOBI": 0.49}}], "lowest_and_highest_added_atom_over_the_starting_top_Å": [-4.09, 3.25], "mean_distance_to_the_nearest_like_added_atom_Å": {"F": 2.76}, "the_surface's_atoms": [{"atoms": "2 Sr, bonded to 1 F of the added atoms", "rise_Å": 0.0, "Bader_charge_e": [1.62, 1.63], "change_of_Löwdin_charge_e": 0.0, "back_bonds_an_atom": {"before": 9.0, "kept": 9.0, "new": {"O": 1.0}}, "kept_back_bonds": {"to": "O", "length_Å": [2.702, 2.77], "ICOHP_eV": [-0.57, -0.51], "ICOBI": [0.063, 0.058]}}, {"atoms": "1 Sr, bonded to 2 F of the added atoms", "rise_Å": 0.0, "Bader_charge_e": [1.62, 1.63], "change_of_Löwdin_charge_e": 0.0, "back_bonds_an_atom": {"before": 9.0, "kept": 7.0, "lost_in_the_exchange": 2.0, "new": {"O": 2.0}}, "kept_back_bonds": {"to": "O", "length_Å": [2.696, 2.696], "ICOHP_eV": [-0.57, -0.57], "ICOBI": [0.064, 0.064]}}, {"atoms": "1 Sr, bonded to 3 F of the added atoms", "rise_Å": 0.89, "Bader_charge_e": [1.62, 1.73], "change_of_Löwdin_charge_e": 0.02, "back_bonds_an_atom": {"before": 8.0, "kept": 2.0, "broken": 3.0, "lost_in_the_exchange": 3.0}, "kept_back_bonds": {"to": "O", "length_Å": [2.718, 2.896], "ICOHP_eV": [-0.51, -0.46], "ICOBI": [0.054, 0.052]}}, {"atoms": "3 Sr, bonded to 4 F of the added atoms", "rise_Å": 0.74, "Bader_charge_e": [1.62, 1.73], "change_of_Löwdin_charge_e": 0.02, "back_bonds_an_atom": {"before": 8.0, "kept": 1.3, "broken": 2.3, "lost_in_the_exchange": 4.3, "new": {"O": 0.3}}, "kept_back_bonds": {"to": "O", "length_Å": [2.714, 2.896], "ICOHP_eV": [-0.51, -0.44], "ICOBI": [0.054, 0.049]}}, {"atoms": "4 lifted Sr, bonded to 5 F of the added atoms", "rise_Å": 4.08, "Bader_charge_e": [1.62, 1.74], "change_of_Löwdin_charge_e": 0.07, "back_bonds_an_atom": {"before": 8.0, "kept": 0.8, "broken": 5.8, "lost_in_the_exchange": 1.5}, "kept_back_bonds": {"to": "O", "length_Å": [2.694, 3.225], "ICOHP_eV": [-0.6, -0.15], "ICOBI": [0.07, 0.017]}}, {"atoms": "4 Ti, bonded to 1 F of the added atoms", "rise_Å": -0.8, "Bader_charge_e": [2.31, 2.32], "change_of_Löwdin_charge_e": 0.05, "back_bonds_an_atom": {"before": 5.5, "kept": 4.5, "lost_in_the_exchange": 1.0, "new": {"O": 0.5}}, "kept_back_bonds": {"to": "O", "length_Å": [1.932, 1.926], "ICOHP_eV": [-4.8, -4.8], "ICOBI": [0.732, 0.723]}}, {"atoms": "2 Ti, bonded to 2 F of the added atoms", "rise_Å": -0.03, "Bader_charge_e": [2.34, 2.33], "change_of_Löwdin_charge_e": 0.06, "back_bonds_an_atom": {"before": 6.0, "kept": 4.0, "lost_in_the_exchange": 2.0}, "kept_back_bonds": {"to": "O", "length_Å": [1.956, 1.896], "ICOHP_eV": [-4.58, -5.32], "ICOBI": [0.663, 0.818]}}, {"atoms": "4 Ti, bonded to 3 F of the added atoms", "rise_Å": 0.61, "Bader_charge_e": [2.29, 2.44], "change_of_Löwdin_charge_e": 0.19, "back_bonds_an_atom": {"before": 5.0, "kept": 1.0, "broken": 0.5, "lost_in_the_exchange": 3.5, "new": {"O": 2.0}}, "kept_back_bonds": {"to": "O", "length_Å": [2.038, 1.98], "ICOHP_eV": [-3.63, -4.01], "ICOBI": [0.529, 0.595]}}], "broken_back_bonds_in_the_cell": 35}, "levels_eV": {"about": "The edges are the highest filled and lowest empty levels on the mesh, from the vacuum over the top face. The whole slab's are often states of its untreated back, so the upper half's take only levels with a third or more of their weight above about the starting slab's middle, and can jump by 1 eV or more as a level crosses that share. They are a thin slab's, which may be surface states, and aren't the bulk's ionisation energy or electron affinity.", "edges": {"r²SCAN+rVV10": {"before": {"whole_slab": [-5.5, -3.78], "upper_half": [-5.5, -3.78]}, "after": {"whole_slab": [-6.3, -4.66], "upper_half": [-7.54, -4.66]}}, "HSE06": {"before": {"whole_slab": [-6.16, -3.3], "upper_half": [-6.16, -3.3]}, "after": {"whole_slab": [-7.08, -4.26], "upper_half": [-8.29, -4.26]}}}, "rise_of_the_vacuum_level_over_the_held_atoms'_potential": {"r²SCAN+rVV10": 0.8, "RPBE": 0.77, "rev-vdW-DF2": 0.7, "HSE06": 0.93}}, "other_structures": {"others_that_r²SCAN+rVV10_relaxed_to_within_0.01_to_0.2_eV_a_cell": 3, "some_with_other_sites_or_bonds (which needn't be the next lowest)": [{"r²SCAN+rVV10_energy_above_this_one_eV_a_cell": 0.2, "added_atoms": "4 F bonded to 1 Sr and 1 Ti; 4 F bonded to 1 Ti; 4 F bonded to 2 Sr; 4 F bonded to 3 Sr and 1 Ti, with at least one of those over 0.6 Å above it; 4 F bonded to 3 Sr, with at least one of those over 0.6 Å above it; 2 F bonded to 2 Sr and 2 Ti; 2 F bonded to 2 Ti. Broken bonds of the surface's own: 34. New ones: 14."}]}, "structure": {"about": "Relaxed in r²SCAN+rVV10, in Cartesian Å, and without its 24 deepest atoms.", "cell": [[11.005, 0.0, 0.0], [0.0, 11.005, 0.0], [0.0, 0.0, 27.0]], "added": ["F 2.02 6.40 13.04", "F 10.17 3.47 12.98", "F 8.26 10.91 12.67", "F 5.61 8.31 12.67", "F 6.01 2.76 12.14", "F 2.70 10.53 12.14", "F 8.47 5.94 12.06", "F 10.53 8.12 12.06", "F 4.17 4.04 10.51", "F 1.44 1.38 10.47", "F 1.31 7.08 10.44", "F 9.51 4.20 10.41", "F 6.90 6.96 10.26", "F 6.89 1.44 10.24", "F 4.00 9.62 10.22", "F 9.52 9.64 10.21", "F 1.26 4.31 10.21", "F 4.10 6.91 10.07", "F 9.59 1.43 9.97", "F 6.87 9.62 9.88", "F 10.94 0.06 7.84", "F 8.25 8.30 7.83", "F 9.70 9.57 5.73", "F 6.83 1.42 5.70"], "others": ["Sr 0.15 5.39 12.09", "Sr 3.41 7.99 12.07", "Sr 8.57 2.09 12.03", "Sr 7.76 8.77 11.93", "Ti 5.44 2.72 10.39", "Ti 2.73 0.07 10.38", "Ti 8.14 5.55 10.24", "Ti 10.93 8.42 10.23", "O 4.14 1.35 10.13", "O 6.88 4.18 10.04", "O 1.29 9.68 10.03", "O 9.65 6.89 9.94", "Sr 0.09 2.80 8.85", "Sr 2.86 5.38 8.84", "Sr 5.40 8.28 8.65", "Sr 8.13 0.13 8.57", "O 5.47 2.76 8.45", "O 2.71 0.05 8.42", "O 8.24 5.53 8.35", "O 10.99 8.31 8.32", "Ti 6.86 4.09 8.06", "Ti 4.14 1.35 8.05", "Ti 9.78 6.76 8.05", "Ti 1.52 9.54 8.04", "O 2.75 8.25 7.83", "O 2.77 2.77 7.83", "O 0.04 5.51 7.82", "O 5.48 5.45 7.80", "O 5.48 0.04 7.80", "O 8.19 2.76 7.79", "O 1.39 9.71 6.14", "O 9.58 6.87 6.10", "O 4.08 1.33 6.10", "O 6.92 4.16 6.06", "Ti 2.77 2.85 5.99", "Ti 5.40 5.45 5.97", "Ti 8.43 2.82 5.96", "Ti 5.44 10.81 5.95", "O 7.01 9.73 5.91", "Ti 2.77 8.08 5.90", "Ti 0.13 5.45 5.90", "O 9.51 1.24 5.88", "Ti 0.04 0.20 5.86", "Ti 8.07 8.18 5.86", "O 4.06 6.81 5.86", "O 1.44 4.20 5.84", "O 6.79 6.98 5.78", "O 1.27 1.47 5.78", "O 4.22 9.51 5.78", "O 9.74 4.05 5.77", "O 4.16 4.09 5.74", "O 1.34 6.92 5.70", "O 10.99 0.02 3.94", "O 10.99 5.52 3.94", "O 5.49 0.02 3.94", "O 5.49 5.52 3.94", "O 2.76 2.79 3.94", "O 2.76 8.29 3.94", "O 8.26 2.79 3.94", "O 8.26 8.29 3.94", "Sr 11.00 2.71 3.84", "Sr 11.00 8.21 3.84", "Sr 5.50 2.71 3.84", "Sr 5.50 8.21 3.84", "Sr 2.74 10.96 3.84", "Sr 2.74 5.46 3.84", "Sr 8.24 10.96 3.84", "Sr 8.24 5.46 3.84"]}, "notes_on_the_results": {"doubts": ["An added atom is bonded to a held one, so the slab is thin for this layer."]}, "run_times": ["r²SCAN+rVV10 relaxation of the starting surface in our DFT code, with other functionals' single points (104 atoms): 1,175 s on 16 vCPUs (Intel Xeon).", "r²SCAN+rVV10 relaxations of a gas in our DFT code, with other functionals' single points, 6 runs (2 to 5 atoms): 143 to 1,851 s each on 8 vCPUs (AMD EPYC, Intel Xeon).", "relaxations with the treatment undone, on the learned potential PET-MAD-S (1.6): 144 s on 16 vCPUs (AMD EPYC 9755).", "HSE06 single points in our DFT code, from r²SCAN+rVV10's states, 2 runs (104 to 116 atoms): 51 to 113 s each on one H100.", "basin hopping on the learned potentials PET-MAD-XS and PET-MAD-S (1.6), 2 runs (116 atoms): 3,908 to 5,358 s each on 16 vCPUs (AMD EPYC, Intel Xeon).", "random changes to structures, with no calculation, 2 runs: 8 s each on 4 vCPUs (AMD EPYC).", "relaxations with a learned potential, and not DFT, 2 runs (116 atoms): 14 to 28 s each on one shared H100.", "r²SCAN+rVV10 relaxations of a coverage's candidates in our DFT code, with other functionals' single points (116 atoms): 4,103 s on 16 vCPUs (Intel Xeon).", "r²SCAN+rVV10 relaxations of the surfaces that products leave behind, in our DFT code, with other functionals' single points (113 atoms): 2,078 s on 16 vCPUs (AMD EPYC 9755)."]}